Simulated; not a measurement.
{"formula": "Sc6Sn2O", "space_group": "P-3m1", "property": "a calculation that gave no result", "of": {"calculation": "the Raman spectrum"}, "method": {"name": "the Raman spectrum, for the crystal as relaxed in r²SCAN", "program": "dft"}, "notes": ["The remaining notes are on the crystal's structure and ground state.", "r²SCAN can give a metal moments that are too large, or that the real one lacks, and can choose the wrong order."], "caution": "The crystal's structure or ground state is in some doubt; see the notes after the results.", "structure": {"cell": {"a": 6.312, "c": 5.197}, "sites": [["Sc", "6i", 0.1662, 0.8338, 0.2519], ["Sn", "2d", "1/3", "2/3", 0.7468], ["O", "1a", 0, 0, 0]], "relaxed_in": "r²SCAN", "starting_structure": "a calculated one from the Alexandria database"}, "ground_state": {"method": "r²SCAN", "program": "dft", "energy_above_hull_meV_per_atom": 6, "magnetic_order": "ferromagnetic", "kind_of_order_is_decided_in_this_method": false}, "notes_on_the_results": {"notes": ["The electrons settled in another magnetic state.", "The remaining notes are on the crystal's structure and ground state.", "The magnetic order is undecided, since the lowest states are too close to rank with confidence."]}, "run_times": {"this_calculation": ["r²SCAN finite-difference Γ-point phonons with their ground state (9 atoms, 576 k-points, spin-polarised): 13 min on 16 vCPUs (Intel Xeon)."]}}